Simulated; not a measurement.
{"formula": "SiP2", "space_group": "Pbam", "property": "point defect", "of": {"defect": "O on P's site", "site": ["P", "4g", 0.1709, 0.2959, 0]}, "method": {"name": "HSE06 supercell at one k-point, with the atoms held where r²SCAN+rVV10 left them after a search in PBEsol, and corrected for its size", "program": "VASP 6.6.1, with our DFT code for the band gap and the permittivities, and pydefect 0.10.1 for the correction", "known_error": "Twenty donors' levels were 0.13 eV from measured ones on average, but the eight deeper than 0.1 eV were 0.3 off and the worst 1.2."}, "notes": ["Only the nearest neighbours are listed, so longer bonds may be left out.", "The remaining notes are on the crystal's structure and ground state.", "The gap in r²SCAN+rVV10 is typically 20 to 30% too narrow, by our tests."], "caution": "Some of these results are doubtful; see the notes after them.", "structure": {"cell": {"a": 9.917, "b": 14.535, "c": 3.439}, "sites": [["Si", "4g", 0.093, 0.1505, 0], ["Si", "4h", 0.1895, 0.7661, 0.5], ["P", "4g", 0.1709, 0.2959, 0], ["P", "4g", 0.2277, 0.5529, 0], ["P", "4h", 0.0422, 0.8849, 0.5], ["P", "4h", 0.1109, 0.6145, 0.5]], "relaxed_in": "r²SCAN+rVV10", "starting_structure": "a calculated one from the Materials Project"}, "values": {"host_band_gap_eV": 1.88, "stable_charges": [1, 0, -1], "transition_levels": [{"charges": "+1/0", "above_valence_band_eV": 1.11, "below_conduction_band_eV": 0.77}, {"charges": "0/-1", "above_valence_band_eV": 1.52, "below_conduction_band_eV": 0.36}]}, "ground_state": {"method": "r²SCAN+rVV10", "program": "our DFT code", "energy_above_hull_meV_per_atom": 23, "magnetic_order": "none"}, "notes_on_the_results": {"notes": ["Charges from +1 to −1 were calculated, in a supercell of 72 atoms whose images lie 9.9 Å apart. There, at one mean-value k-point, away from Γ, VASP relaxed ten defect structures with PBEsol, and then, with r²SCAN+rVV10, the best at each charge that the defect held. A relaxation stops, often at its first step in the second functional, once it is predicted to gain under 4 meV more in the first or 8 meV in the second, and that gain is counted. One that runs out of steps may have up to 50 meV left. The size correction (after Kumagai and Oba) uses a static permittivity of 7.4 to 10.9 by axis. Of two sites it is on the one that is lowest at a charge of +1, by 0.01 eV in PBEsol. Its other charges were started only there, and on another site its levels may differ. Of the four sites that P has, only three were calculated.", "VASP then ran HSE06 on three of the defect's structures and on the perfect cell, with the atoms held. Those are the states that were stable in r²SCAN or might become so, and the hybrid hasn't tested any other charge. The valence-band top is the perfect cell's highest level, moved by r²SCAN's step from its k-point to the true top, and the gap of 1.9 eV is HSE06's by our DFT code.", "As the Fermi level rises through the gap, the defect's charge goes from +1 to 0, then −1. (+1/0) lies 1.11 eV above the valence-band top and 0.77 eV below the conduction-band bottom. (0/−1) lies 1.52 eV above the valence-band top and 0.36 eV below the conduction-band bottom.", "Counting from the valence-band top, the study from r²SCAN+rVV10's energies, in the same gap, has (+1/0) at 1.01 eV; (0/−1) at 1.52 eV.", "At a charge of +1, it has 3 Si at 1.85 to 1.87 Å, where P had 3 Si at 2.25 Å, and lies 0.8 Å off the site. At a charge of 0, with one unpaired electron and 49% of the atoms' spin on one Si, it has 2 Si at 1.68 Å, where P had 3 Si at 2.25 Å (of which 1 Si is now 2.76 Å away), and lies 0.9 Å off the site. At a charge of −1, it has 2 Si at 1.67 Å, where P had 3 Si at 2.25 Å (of which 1 Si is now 2.79 Å away), and lies 1.0 Å off the site.", "It didn't settle on every site, so a lower one may have been missed.", "The remaining notes are on the crystal's structure and ground state.", "The crystal lies 23 meV per atom above another structure of this formula, a measured one (COD 8104412) in space group Pa-3, whose strongest bonds, judged by their lengths, form a three-dimensional network."]}, "run_times": {"this_property": ["Our DFT code, r²SCAN single point (24 atoms, 20 k-points): 10 s on 4 vCPUs (AMD EPYC).", "Our DFT code, r²SCAN single point (24 atoms, 84 k-points): 7 s on 16 vCPUs (AMD EPYC).", "Our DFT code, r²SCAN single point with band energies, 2 runs (24 atoms, 20 k-points): 8 s (bands at 24 k-points) and 10 s (bands at 43 k-points) on 16 vCPUs (AMD EPYC).", "Our DFT code, r²SCAN single point with band energies, 2 runs (24 atoms): 11 s (20 k-points, bands at 7 k-points) and 17 s (42 k-points, bands at 4 k-points) on 4 vCPUs.", "Our DFT code, HSE06 single point with band energies (24 atoms, 32 k-points, bands at 4 k-points): 3.3 min on 32 vCPUs (Intel Xeon).", "Our DFT code, r²SCAN DFPT Γ-point phonons, permittivity and Born charges with their ground state (24 atoms, 60 k-points, further k-points of its own for the field's response): 89 s on 16 vCPUs (AMD EPYC).", "pydefect, finite-size charge corrections, 11 runs: 2 s each on 4 vCPUs (AMD EPYC), summing to 22 s.", "Its runs, timed or not, include those on the perfect crystal, and the semilocal search for the defect's structures."]}}